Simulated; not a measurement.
{"formula": "GeO2", "space_group": "I-4m2", "property": "orbital make-up of the electronic states", "method": {"name": "r²SCAN, with Löwdin's projections of the states", "program": "our DFT code", "known_error": "In our tests on 61 crystals, our DFT code and VASP agreed within 0.05 eV on a centre and 1 point on a share nine times in ten, but another choice of orbitals often changes a share by 10 to 60% of itself, and typically moves a centre by 0.1 eV, or by 0.3 for an early metal's d and 0.7 for a metal's p."}, "notes": ["Our DFT code projects the states on free atoms' orbitals, made orthogonal by Löwdin's method, and our own script averages over energy, so counts and shares are approximate.", "A shell's centre is the mean energy of the middle 80% of its filled states, over all its element's atoms, and its marks are the means around their 10% and 90% points. Its count includes its share of the bonds, so a formally empty shell has one too.", "What a shell has below the lowest energy that is counted, as in the 2s bands of N, O and F, is left out, so its count can be short.", "Energies are from the valence-band top, and states are counted down to −12 eV, or −17 for Ge 4s. A shell may have gaps between its marks, so its centre is a mean and needn't be a level. Weight in a distant band can pull a mark far out, and the centre too.", "The shares of the highest filled and the lowest empty state are means over any states that are degenerate with them. Those within 0.3 eV can differ, since a flatter band nearby can outweigh that state.", "The rest of the states lies in shells that aren't named, such as most elements' outer s, or in no orbital, as between the atoms.", "The remaining notes are on the crystal's structure and ground state.", "The gap in r²SCAN is typically 20 to 30% too narrow, by our tests."], "values": {"filled_shells": {"Ge 4s": {"electrons_per_atom": 0.5, "centre_eV": -7.04, "lower_mark_eV": -8.4, "upper_mark_eV": -4.2}, "Ge 4p": {"electrons_per_atom": 0.9, "centre_eV": -3.56, "lower_mark_eV": -5.8, "upper_mark_eV": -1.3}, "O 2p": {"electrons_per_atom": 5.0, "centre_eV": -1.74, "lower_mark_eV": -5.6, "upper_mark_eV": -0.2}}, "shares_within_0.3_eV_of_the_valence_band_top_percent": {"O 2p": 98, "the rest": 1}, "shares_within_0.3_eV_of_the_conduction_band_bottom_percent": {"Ge 4s": 55, "O 2p": 20, "Ge 4p": 3, "the rest": 22}, "shares_of_the_highest_filled_state_percent": {"O 2p": 99, "the rest": 1}, "shares_of_the_lowest_empty_state_percent": {"Ge 4s": 58, "O 2p": 20, "the rest": 22}}, "structure": {"cell": {"a": 9.017, "c": 5.05}, "sites": [["Ge", "8g", 0.175, 0.175, 0], ["O", "8h", 0.1937, 0.6937, 0.25], ["O", "8i", 0.1967, 0, 0.1439]], "relaxed_in": "r²SCAN", "starting_structure": "a calculated one from the Alexandria database"}, "ground_state": {"method": "r²SCAN", "program": "our DFT code", "energy_above_hull_meV_per_atom": 86, "magnetic_order": "none"}, "notes_on_the_results": {"notes": ["The remaining notes are on the crystal's structure and ground state.", "The crystal's relaxation began in space group I-4 with 12 atoms in the primitive cell, and ended within 0.03 Å of the higher symmetry of space group I-4m2.", "The crystal lies 86 meV per atom above another structure of this formula, one from the Materials Project in space group P4_2/mnm."]}, "run_times": {"this_property": ["Our DFT code, r²SCAN single point with density of states (12 atoms, 6×6×6 k-mesh, 13×13×13 k-mesh for the density of states): 37 s on 16 vCPUs (AMD EPYC)."]}}